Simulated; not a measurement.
{"formula": "Ca13Pd2", "space_group": "P-1", "property": "orbital make-up of the electronic states", "method": {"name": "r²SCAN, with Löwdin's projections of the states", "program": "our DFT code", "known_error": "In our tests on 61 crystals, our DFT code and VASP agreed within 0.05 eV on a centre and 1 point on a share nine times in ten, but another choice of orbitals often changes a share by 10 to 60% of itself, and typically moves a centre by 0.1 eV, or by 0.3 for an early metal's d and 0.7 for a metal's p."}, "notes": ["Our DFT code projects the states on free atoms' orbitals, made orthogonal by Löwdin's method, and our own script averages over energy, so counts and shares are approximate.", "A shell's centre is the mean energy of the middle 80% of its filled states, over all its element's atoms, and its marks are the means around their 10% and 90% points. Its count includes its share of the bonds, so a formally empty shell has one too.", "Energies are from the Fermi level, and states are counted down to −12 eV. A shell may have gaps between its marks, so its centre is a mean and needn't be a level. Weight in a distant band can pull a mark far out, and the centre too.", "Densities of states are of both spins, and are converged to about 5%, except beside narrow peaks and in dips. Those at the Fermi level are averaged over about 0.1 eV, so beside a steep edge they take in its tail.", "The rest of the states lies in shells that aren't named, such as most elements' outer s, or in no orbital, as between the atoms. Most metals' empty p shells aren't projected on, so their neighbours' counts and shares take in part of that weight.", "The empty d shell of Ca is projected on for the shares, and not for the counts.", "The d shell of Ca is wide enough to take in part of the neighbours' states, so its weight at the Fermi level can be too high."], "values": {"filled_shells": {"Pd 4d": {"electrons_per_atom": 9.7, "centre_eV": -3.34, "lower_mark_eV": -3.4, "upper_mark_eV": -3.3}}, "states_at_the_fermi_level_per_eV_per_atom": 0.93, "mean_states_per_eV_per_atom_in_ranges_from_the_fermi_level": {"−1.5 to 0 eV": 0.65, "−0.3 to 0 eV": 0.81, "0 to 0.3 eV": 0.83, "0 to 1.5 eV": 1.26}, "shares_at_the_fermi_level_percent": {"Ca 3d": 65, "the rest": 35}, "states_at_the_fermi_level_per_eV_per_atom_of_its_element": {"Ca 3d": 0.7, "Pd 4d": 0.034}}, "structure": {"cell": {"a": 6.906, "b": 8.911, "c": 10.541, "alpha": 65.2, "beta": 83.86, "gamma": 82.52}, "sites": [["Ca", "1a", 0, 0, 0], ["Ca", "2i", 0.0768, 0.8446, 0.6918], ["Ca", "2i", 0.155, 0.6908, 0.3849], ["Ca", "2i", 0.2308, 0.5399, 0.0755], ["Ca", "2i", 0.3071, 0.3849, 0.7698], ["Ca", "2i", 0.3854, 0.2312, 0.4596], ["Ca", "2i", 0.4593, 0.0777, 0.1536], ["Pd", "2i", 0.1936, 0.1152, 0.7287]], "relaxed_in": "r²SCAN", "starting_structure": "a calculated one from the Alexandria database"}, "ground_state": {"method": "r²SCAN", "program": "our DFT code", "energy_above_hull_meV_per_atom": 15, "magnetic_order": "none"}, "notes_on_the_results": {"notes": ["Within 1.5 eV of the Fermi level the density of states, per eV and atom and averaged over about 0.1 eV, is highest (1.65) at +1.20 eV. Within 1.5 eV of the Fermi level it is lowest (0.46) at the lower end of that range."]}, "run_times": {"this_property": ["Our DFT code, r²SCAN single point with density of states, 2 runs (15 atoms, 100 k-points, 560-point k-mesh for the density of states): 1.8 to 2.1 min each on 16 vCPUs (AMD EPYC).", "Of these, the runs added for the analysis of the shells (methods run: r²SCAN) used 29 vCPU-minutes.", "Of these, the runs added for the analysis of the Fermi level (methods run: r²SCAN) used 34 vCPU-minutes.", "A calculation may also rest on runs that weren't added for it."]}}